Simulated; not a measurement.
{"formula": "C14H20CoCuN4O12", "space_group": "P-1", "property": "surface energy and band edges", "of": {"face": "(1 0 0)", "termination": "O, with H at 0.12 Å and HO at 0.79 Å beneath it as cut"}, "method": {"name": "r²SCAN+rVV10 on a slab, with HSE06 for the band edges that are marked so", "program": "dft", "known_error": "Magnets with a gap are untested, and on ten faces of other crystals ionisation energies were on average 0.8 eV too low in r²SCAN and 0.4 eV off in HSE06, and up to 1.7 and 1.1 too low."}, "notes": ["The slab was started in the crystal's magnetic order, and no other was tried at the face.", "Layers, chains or molecules can stay where the learned potential left them, with forces under the limit, so the outer atoms' moves are unsure.", "The moments are sizes, for each element's outermost atoms, however deep those lie. Each is within a sphere whose radius is about 0.4 of its atom's shortest bond, so a change in that bond at the face changes the value by that alone.", "The cut isn't flat, but goes round some atoms.", "The cut breaks only hydrogen bonds, 8.0 H···O (1.67 to 2.16 Å) per nm², for the two new faces together.", "The slab's atoms weren't shaken in DFT, so any distortion that orders the orbitals at the face may have been missed. In our tests with a U on six faces whose ions have a choice of orbitals, shaking lowered two surface energies, by 12 and 23%.", "The slab is bare and stoichiometric. A learned potential (PET-OMat) chose its cut and starting positions, from which r²SCAN+rVV10 relaxed it, with its middle held. A reconstruction may have been missed.", "The remaining notes are on the crystal's structure and ground state.", "r²SCAN binds monovalent Cu in oxides too weakly against divalent Cu and the metal, by about 0.1 eV for each Cu atom in our test against measurement. So it makes Cu₂O unstable against CuO and Cu, though the real one is stable.", "Without a U, the gap in r²SCAN+rVV10 of a compound with moments on an open d shell can be several times too narrow.", "r²SCAN+rVV10 can choose the wrong magnetic order, or give one to a crystal that really has none."], "caution": "Some of these results are doubtful; see the notes after them.", "values": {"surface_energy_J_per_m2": 0.29, "ionisation_energy_eV": 5.26, "electron_affinity_eV": 4.04, "ionisation_energy_hse06_eV": 6.14, "electron_affinity_hse06_eV": 3.69, "gap_at_face_eV": 1.21, "tensile_surface_stress_averaged_over_directions_N_per_m": 0.1, "outer_atoms_move_out_from_slab_middle_A": {"O": -0.3}, "moment_within_spheres_of_topmost_atoms_μB": {"Cu": 0.64, "Co": 2.58}, "their_moment_within_spheres_in_the_crystal_μB": {"Cu": 0.64, "Co": 2.58}}, "structure": {"cell": {"a": 7.031, "b": 8.321, "c": 9.216, "alpha": 103.3, "beta": 105.87, "gamma": 108.16}, "sites": [["N", "2i", -0.0047, 0.7502, 0.9536], ["N", "2i", 0.3152, 0.1204, 0.0411], ["H", "2i", -0.0042, 0.707, 0.8408], ["H", "2i", 0.1288, 0.7518, 0.0337], ["H", "2i", 0.1791, 0.3498, 0.9132], ["H", "2i", 0.2464, 0.5119, 0.1027], ["H", "2i", 0.2711, 0.3684, 0.4364], ["H", "2i", 0.3257, 0.553, 0.4067], ["H", "2i", 0.3341, 0.0911, 0.9338], ["H", "2i", 0.4072, 0.0739, 0.1125], ["H", "2i", 0.4241, 0.3479, 0.243], ["H", "2i", 0.4653, 0.6086, 0.9005], ["Cu", "1a", 0, 0, 0], ["Co", "1g", 0, 0.5, 0.5], ["C", "2i", 0.1052, 0.8218, 0.438], ["C", "2i", 0.1513, 0.9859, 0.3965], ["C", "2i", 0.2055, 0.3698, 0.0396], ["C", "2i", 0.2562, 0.8647, 0.5983], ["C", "2i", 0.3433, 0.1262, 0.5328], ["C", "2i", 0.387, 0.3173, 0.1144], ["C", "2i", 0.4072, 0.053, 0.66], ["O", "2i", 0.0396, 0.3331, 0.6402], ["O", "2i", 0.0503, 0.0097, 0.2762], ["O", "2i", 0.2046, 0.4472, 0.3979], ["O", "2i", 0.2466, 0.7503, 0.6671], ["O", "2i", 0.43, 0.2841, 0.538], ["O", "2i", 0.4456, 0.8654, 0.2054]], "relaxed_in": "r²SCAN+rVV10", "starting_structure": "a measured one from the Crystallography Open Database", "slab": {"atoms": 156, "thickness_A": 18.6, "surface_cell": {"a": 8.32, "b": 9.22, "gamma": 103.3}}}, "ground_state": {"method": "r²SCAN+rVV10", "program": "dft", "energy_above_hull_meV_per_atom": 202, "magnetic_order": "ferrimagnetic", "kind_of_order_is_decided_in_this_method": false}, "notes_on_the_results": {"notes": ["Those differ slightly, which adds to the error of any difference between the runs, and can by itself fail a check.", "The remaining notes are on the crystal's structure and ground state.", "The magnetic order is undecided, since the lowest states are too close to rank with confidence."]}, "run_times": {"this_property": ["The learned potential PET-OMat, first guess at the structure, which DFT may not use (52 atoms): 33 s on 4 vCPUs (AMD EPYC).", "The learned potential PET-OMat, screening and relaxations of candidate slabs, 6 runs: from 12 s (at most 96 atoms) to 16 min (at most 200 atoms, 13 faces) on 16 vCPUs, summing to 36 min.", "r²SCAN+rVV10 relaxation in a fixed cell, 6 runs (spin-polarised, cell with vacuum): from 99 s (104 atoms, 4 k-points, 9 steps) to 8.4 min (260 atoms, 6 k-points, 8 steps) on 16 vCPUs (AMD EPYC), summing to 23 min.", "r²SCAN+rVV10 single point, 11 runs (spin-polarised): from 17 s (52 atoms, 36 k-points) to 9.2 min (260 atoms, 12 k-points, cell with vacuum) on 16 vCPUs (AMD EPYC), summing to 23 min.", "r²SCAN+rVV10 single point with band energies, 4 runs (spin-polarised): from 22 s (52 atoms, 18 k-points, bands at 1 k-point) to 15 min (260 atoms, 12 k-points, bands at 17 k-points, cell with vacuum) on 16 vCPUs (AMD EPYC), summing to 23 min.", "HSE06 single point with band energies (52 atoms, 18 k-points, bands at 5 k-points, spin-polarised): 2.0 min on 16 vCPUs (AMD EPYC).", "HSE06 single point, 3 runs (4 k-points, spin-polarised, cell with vacuum): from 4.8 min (104 atoms) to 15 min (156 atoms) on 16 vCPUs (AMD EPYC), summing to 30 min.", "r²SCAN+rVV10 single point (156 atoms, 12 k-points, spin-polarised, cell with vacuum): 28 min on 16 vCPUs (AMD EPYC).", "Together these used 44 vCPU-hours.", "These runs were for 3 cuts of its faces together."]}}